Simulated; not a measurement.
{"formula": "Cs3NaAg2P2", "space_group": "Pm", "property": "effective masses", "method": {"name": "r²SCAN+rVV10 without spin–orbit coupling or phonons, as the bare bands' conductivity masses, averaged over each edge's carriers at 300 K", "program": "The DFT code and BoltzTraP2 26.3.1", "known_error": "We have no test on bands as narrow as its holes', whose masses depend strongly on the functional, and whose real carriers often hop as small polarons, while in our tests the electrons' masses of 12 semiconductors were 8% off HSE06's."}, "notes": ["A carrier's mass is the harmonic mean over directions.", "The distance to the next band is the least at one k-point, among the states within 0.1 eV of the edge.", "Coordinates of k are in the reciprocal axes of the conventional cell.", "The remaining notes are on the crystal's structure and ground state.", "The gap in r²SCAN+rVV10 is typically 20 to 30% too narrow, by our tests."], "values": {"electron_mass_mₑ": 0.47, "electron_masses_by_direction_mₑ": {"along b": 0.31, "at 13° from [10−1]": 0.56, "at 11° from [101]": 0.72}, "electron_density_of_states_mass_mₑ": 0.48, "effective_density_of_conduction_states_at_300_K_per_cm3": 8.5e+18, "conduction_bottom_at": "Γ", "distance_to_the_next_conduction_band_eV": 0.4, "hole_mass_mₑ": 3.3, "hole_masses_by_direction_mₑ": {"at 2° from c": 2.4, "along b": 2.7, "at 2° from the normal to the bc plane": 8.8}, "hole_density_of_states_mass_mₑ": 5.0, "effective_density_of_valence_states_at_300_K_per_cm3": 2.8e+20, "valence_top_at": "near k = (0, 0.13, 0)", "distance_to_the_next_valence_band_eV": 0.17}, "structure": {"cell": {"a": 6.539, "b": 5.967, "c": 6.761, "beta": 103.32}, "sites": [["Cs", "1a", 0, 0, 0], ["Cs", "1a", 0.3371, 0, 0.646], ["Cs", "1b", 0.6206, 0.5, 0.9242], ["Na", "1b", 0.3452, 0.5, 0.3338], ["Ag", "2c", 0.7935, 0.2456, 0.4381], ["P", "1a", 0.5398, 0, 0.2143], ["P", "1b", 0.056, 0.5, 0.6267]], "relaxed_in": "r²SCAN+rVV10", "starting_structure": "a calculated one from the Open Quantum Materials Database"}, "ground_state": {"method": "r²SCAN+rVV10", "program": "dft", "energy_above_hull_meV_per_atom": 54, "magnetic_order": "none"}, "run_times": {"this_property": ["r²SCAN+rVV10 single point with band energies, 2 runs (8 atoms, 36 k-points): 8 s (bands at 1 k-point) and 25 s (bands at 63 k-points) on 4 vCPUs (Intel Xeon).", "r²SCAN+rVV10 single point with band energies, 5 runs (8 atoms, 36 k-points): from 10 s (bands at 173 k-points) to 25 s (bands at 320 k-points) on 16 vCPUs (Intel Xeon), summing to 80 s.", "BoltzTraP2, band interpolation and Boltzmann transport (8 atoms, 4 bands, 731 irreducible k-points): 22 s on 4 vCPUs (Intel Xeon).", "Together these used 25 vCPU-minutes."]}}